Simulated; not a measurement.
{"formula": "MgBeSe2", "space_group": "I-42d", "property": "self-trapping of a carrier as a small polaron", "of": {"carrier": "hole"}, "method": {"name": "r²SCAN supercell at one k-point, searched from several distortions in PBEsol, with the carrier's self-interaction avoided by taking its energy from an orbital of the distorted, neutral cell and its forces from a run with a twentieth of it, and corrected for the cell's size", "program": "VASP 6.6.1, with our DFT code for the permittivities, and pydefect 0.10.1 for the correction", "known_error": "In 34 cases in oxides and halides, of which only three were free holes, it agreed with measurement on whether a carrier traps itself."}, "notes": ["A starting distortion around a single atom was calculated for Se, and for no other element.", "The remaining notes are on the crystal's structure and ground state.", "The gap in r²SCAN is typically 20 to 30% too narrow, by our tests."], "structure": {"cell": {"a": 5.644, "c": 10.715}, "sites": [["Mg", "4a", 0, 0, 0], ["Be", "4b", 0, 0, 0.5], ["Se", "8d", 0.2962, 0.25, 0.125]], "relaxed_in": "r²SCAN", "starting_structure": "a calculated one from the Alexandria database"}, "values": {"trapping_energy_eV": 0.0}, "ground_state": {"method": "r²SCAN", "program": "our DFT code", "energy_above_hull_meV_per_atom": 44, "magnetic_order": "none"}, "notes_on_the_results": {"notes": ["The supercell has 48 atoms, and its images lie 10.4 Å apart. In that cell, at one mean-value k-point, away from Γ, VASP relaxed three starting distortions with PBEsol, and then with r²SCAN the three lowest that stayed localised. In r²SCAN, at that k-point, the undistorted cell's highest filled orbital is 94% on Se, counting only what lies within spheres about the atoms.", "No self-trapped hole was found. Held on a pair of Se that were 3.72 Å apart, it costs 0.12 eV more than a free hole at the valence-band top, and is on the verge of spreading out. So the trapping energy is given as 0. A large polaron, wider than the cell, isn't ruled out."]}, "run_times": {"this_property": ["Our DFT code, r²SCAN single point (8 atoms, 75 k-points): 3 s on 4 vCPUs (Intel Xeon 6975P-C).", "Our DFT code, r²SCAN DFPT Γ-point phonons, permittivity and Born charges with their ground state (8 atoms, 75 k-points, further k-points of its own for the field's response): 20 s on 16 vCPUs (AMD EPYC).", "pydefect, finite-size charge corrections, 6 runs: 3 to 5 s each on 4 vCPUs (AMD EPYC), summing to 23 s."]}}